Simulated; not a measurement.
{"formula": "RbKBr2", "space_group": "R-3m", "property": "Bader charges", "method": {"name": "r²SCAN+rVV10, with Bader's analysis of the density", "program": "our DFT code", "known_error": "In our tests on over 100 crystals, our DFT code's and VASP's mean charges of an element differed by 0.01 e in the median, and by about 0.3 e at most, in perchlorates, where our DFT code's match a calculation with all the electrons."}, "notes": ["A Bader charge is not an oxidation state: in a salt it's usually smaller, and in an alloy it also counts how the atoms share the space.", "Our own script averages the atoms' charges, and gives any maximum of the density on a bond between two like atoms of a non-metal or metalloid to those atoms.", "The remaining notes are on the crystal's structure and ground state.", "The gap of a halide in r²SCAN+rVV10 is typically 25 to 35% too narrow, by our tests."], "structure": {"cell": {"a": 4.726, "c": 23.247}, "sites": [["Rb", "3a", 0, 0, 0], ["K", "3b", 0, 0, 0.5], ["Br", "6c", 0, 0, 0.2457]], "relaxed_in": "r²SCAN+rVV10", "starting_structure": "a calculated one from the Alexandria database"}, "values": {"mean_charges_e": {"Rb": 0.83, "K": 0.84, "Br": -0.84}, "mean_basin_volumes_Å3": {"Rb": 29.3, "K": 22.3, "Br": 48.5}}, "ground_state": {"method": "r²SCAN+rVV10", "program": "our DFT code", "energy_above_hull_meV_per_atom": 4, "magnetic_order": "none"}, "run_times": {"this_property": ["Our DFT code, r²SCAN+rVV10 single point with Bader charges (4 atoms, 256 k-points): 12 s on 4 vCPUs (Intel Xeon)."]}}